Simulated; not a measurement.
{"formula": "BaMgCu2", "space_group": "R-3m", "property": "plasma frequency and Fermi velocity", "method": {"name": "r²SCAN", "program": "The DFT code and BoltzTraP2 26.3.1", "known_error": "In our tests on 28 metals, its plasma frequencies missed the measured ones by 13% in the median and were mostly too high, most of all in the magnets Fe and FeSn, at 1.7 and 2.6 times the measured."}, "notes": ["BoltzTraP2 interpolated the bands from 264 irreducible k-points. The sums over the Fermi surface are at 300 K, without spin–orbit coupling. The plasma frequency is Drude's, unscreened. All electrons are taken to have one mean free path λ, which isn't calculated. Correlations that make electrons heavier are left out."], "structure": {"cell": {"a": 4.54, "c": 16.691}, "sites": [["Ba", "3a", 0, 0, 0], ["Mg", "3b", 0, 0, 0.5], ["Cu", "6c", 0, 0, 0.1872]], "relaxed_in": "r²SCAN", "starting_structure": "a calculated one from the Alexandria database"}, "values": {"plasma_frequency_eV": 4.86, "rms_fermi_velocity_1e5_m_per_s": 6.18, "resistivity_times_mean_free_path_1e-16_ohm_m2": 14.2, "lowest_plasma_frequency_eV": 3.55, "highest_plasma_frequency_eV": 5.39, "resistivity_times_mean_free_path_along_best_axis_1e-16_ohm_m2": 12.2, "resistivity_times_mean_free_path_along_worst_axis_1e-16_ohm_m2": 21.0}, "ground_state": {"method": "r²SCAN", "program": "dft", "energy_above_hull_meV_per_atom": 59, "magnetic_order": "none"}, "notes_on_the_results": {"notes": ["The plasma frequency is 5.39 eV in the ab plane and 3.55 along c, with a root mean square of 4.86. On their own k-mesh, these sums have 0.59 states per eV and atom at the Fermi level.", "The resistivity times λ is 12.2 × 10⁻¹⁶ Ω m² in the ab plane and 21.0 along c, with a harmonic mean of 14.2."]}, "run_times": {"this_property": ["r²SCAN single point with band energies, 3 runs (4 atoms, 500 k-points): from 13 s (bands at 80 k-points) to 20 s (bands at 320 k-points) on 4 vCPUs (Intel Xeon), summing to 48 s.", "BoltzTraP2, band interpolation and Boltzmann transport, 2 runs (4 atoms, 4 bands): 11 s (80 irreducible k-points) and 14 s (264 irreducible k-points) on 4 vCPUs (AMD EPYC).", "Together these used 4.9 vCPU-minutes."]}}